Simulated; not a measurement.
{"formula": "Zr5CoRu4", "space_group": "P4/mmm", "property": "magnetic moments under pressure", "method": {"name": "r²SCAN, from cells of slightly less and more volume with the shape and atoms relaxed, at 0 K", "program": "dft", "known_error": "In our tests of r²SCAN on three strongly magnetic metals, the net moment's fall with pressure was within 12% of the measured one in two of them, but three times too small in YFe₂, and in 29 crystals whose d ln m/d ln V was 1 or more, another meta-GGA found no magnetic order in half, and typically differed by a factor of two in the rest."}, "notes": ["The remaining notes are on the crystal's structure and ground state.", "r²SCAN puts the magnetic metals Cr, Fe and Co too low in energy beside many of their compounds, so one that has been made can seem unstable, most of all where that element is among its competing phases.", "r²SCAN can give a metal moments that are too large, or that the real one lacks, and can choose the wrong order."], "caution": "The crystal's structure or ground state is in some doubt; see the notes after the results.", "values": {"log_moment_slope_with_log_volume": 1.7, "hydrostatic_bulk_modulus_GPa": 177}, "structure": {"cell": {"a": 3.245, "c": 16.326}, "sites": [["Zr", "1a", 0, 0, 0], ["Zr", "2g", 0, 0, 0.2009], ["Zr", "2g", 0, 0, 0.4018], ["Co", "1d", 0.5, 0.5, 0.5], ["Ru", "2h", 0.5, 0.5, 0.1003], ["Ru", "2h", 0.5, 0.5, 0.3005]], "relaxed_in": "r²SCAN", "starting_structure": "a calculated one from the Alexandria database"}, "ground_state": {"method": "r²SCAN", "program": "dft", "energy_above_hull_meV_per_atom": 6, "magnetic_order": "ferromagnetic", "kind_of_order_is_decided_in_this_method": false}, "notes_on_the_results": {"notes": ["With 2% less and more volume (steps of 0.02 in ln V), and the shape and atoms relaxed, in the same magnetic order, the pressure changes by +3.68 and −3.40 GPa, which is a bulk modulus of 177 GPa. Each 1% of volume changes a by 0.32% and c by 0.35%.", "The integral of the spin density's size, which is 0.23 μB per atom, changes by −3.34% when squeezed and by +3.45% when stretched, so d ln m/d ln V is 1.70. The net moment changes by −0.012 and +0.005 μB per formula unit.", "The remaining notes are on the crystal's structure and ground state.", "The magnetic order is undecided, since the lowest states are too close to rank with confidence."]}, "run_times": {"this_property": ["r²SCAN relaxation in a fixed cell, 5 runs (10 atoms, 484 k-points, spin-polarised): from 15 s (1 step) to 41 s (4 steps) on 16 vCPUs (AMD EPYC), summing to 2.1 min."]}}